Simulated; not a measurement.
{"series": "Binding of Cl⁻, to give M(III) with 4 × chloride, at a net charge of −1", "what_changes": "the element M", "about": "These values are gathered from the members' own records, and the series may have further members that aren't given here. A pair of members is compared in the methods that have both. The methods disagree on it if two put it in opposite orders, each by more than any stated margin, and it's otherwise too close to tell if one is within that margin. Signs are counted likewise. A percentage is null where the mean size is within the margin. Agreement between methods doesn't show that they're right.", "quantities": [{"quantity": "log₁₀ K of binding, with 12 outer waters", "methods_and_checks": ["Single points in def2-TZVPD and SMD water, with any CCSD(T) in a local approximation (DLPNO) and near its basis limit, on B3LYP-D4's structures and vibrations of the lowest forms that a learned potential proposed, at 25 °C. Any CCSD(T) has ωB97M-V's outer waters. All methods share their arrangements, which scatter by about 6 kJ/mol a solute, so small differences between members may be chance. Against 553 binding constants that were measured, or follow from measured constants, ωB97M-V's values with 12 outer waters were 2.5 powers of ten off on average (50% of their mean size), with a mean error of +1.8. The other methods' average misses were: PBE0-D3(BJ) 3.3, r²SCAN-D4 2.9, CCSD(T) 2.5 (on 131). Between like-charged cases that differ only in the ion or the ligand, the 2741 changes were off by 67% of their measured mean size, and 92% of the 1754 of a power of ten or more had the right sign. Within one oxidation state, the 2708 changes were off by 67% of their measured mean size, and 92% of the 1736 of a power of ten or more had the right sign. The check of ωB97M-V, whose marks were 2 powers of ten, 50% and 85%, was missed."], "members": [{"member": "Cr", "note": "[CrCl₃(H₂O)₃] + Cl⁻ ⇌ [CrCl₄(H₂O)₂]⁻ + H₂O.", "ωB97M-V": -2.5, "PBE0-D3(BJ)": -2.8, "r²SCAN-D4": -3.6}, {"member": "Fe", "note": "[FeCl₃(H₂O)₃] + Cl⁻ ⇌ [FeCl₄]⁻ + 3 H₂O.", "ωB97M-V": -7.4, "PBE0-D3(BJ)": -3.3, "r²SCAN-D4": -4.8}, {"member": "Ga", "note": "[GaCl₃(H₂O)] + Cl⁻ ⇌ [GaCl₄]⁻ + H₂O.", "ωB97M-V": -3.0, "PBE0-D3(BJ)": -4.1, "r²SCAN-D4": -5.3, "CCSD(T)": -2.0}, {"member": "As", "note": "[AsCl₃(H₂O)] + Cl⁻ ⇌ [AsCl₄]⁻ + H₂O. Its record lists a doubt.", "ωB97M-V": -1.1, "PBE0-D3(BJ)": -2.5, "r²SCAN-D4": -2.7}, {"member": "Rh", "note": "[RhCl₃(H₂O)₃] + Cl⁻ ⇌ [RhCl₄(H₂O)₂]⁻ + H₂O.", "ωB97M-V": -2.4, "PBE0-D3(BJ)": -2.6, "r²SCAN-D4": -3.4, "CCSD(T)": -0.5}, {"member": "In", "note": "[InCl₃(H₂O)₃] + Cl⁻ ⇌ [InCl₄(H₂O)₂]⁻ + H₂O.", "ωB97M-V": 1.6, "PBE0-D3(BJ)": 1.2, "r²SCAN-D4": 1.3, "CCSD(T)": 2.4}, {"member": "Sb", "note": "[SbCl₃(H₂O)] + Cl⁻ ⇌ [SbCl₄(H₂O)]⁻.", "ωB97M-V": 0.2, "PBE0-D3(BJ)": 0.2, "r²SCAN-D4": 0.1, "CCSD(T)": 0.5}, {"member": "Ir", "note": "[IrCl₃(H₂O)₃] + Cl⁻ ⇌ [IrCl₄(H₂O)₂]⁻ + H₂O.", "ωB97M-V": -0.3, "PBE0-D3(BJ)": 0.1, "r²SCAN-D4": -0.5, "CCSD(T)": 1.2}, {"member": "Au", "note": "[AuCl₃(H₂O)] + Cl⁻ ⇌ [AuCl₄]⁻ + H₂O.", "ωB97M-V": 5.6, "PBE0-D3(BJ)": 4.6, "r²SCAN-D4": 3.9, "CCSD(T)": 6.9}, {"member": "Bi", "note": "[BiCl₃(H₂O)₃] + Cl⁻ ⇌ [BiCl₄(H₂O)₂]⁻ + H₂O.", "ωB97M-V": 0.7, "PBE0-D3(BJ)": 0.5, "r²SCAN-D4": 0.4, "CCSD(T)": 1.9}], "agreement": {"margin": 0.5, "all methods": {"on_each_member's_sign": {"agree": 6, "disagree": 0, "too_close_to_tell": 4}, "on_each_pair's_order": {"agree": 35, "disagree": 2, "too_close_to_tell": 8}}, "PBE0-D3(BJ) against ωB97M-V": {"on_each_member's_sign": {"agree": 7, "disagree": 0, "too_close_to_tell": 3}, "on_each_pair's_order": {"agree": 36, "disagree": 1, "too_close_to_tell": 8}, "mean_difference": -0.01, "mean_absolute_difference_as_percent_of_the_mean_size": 36.7, "mean_absolute_difference_in_changes_between_members_as_percent_of_their_mean_size": 37.8}, "r²SCAN-D4 against ωB97M-V": {"on_each_member's_sign": {"agree": 7, "disagree": 0, "too_close_to_tell": 3}, "on_each_pair's_order": {"agree": 40, "disagree": 0, "too_close_to_tell": 5}, "mean_difference": -0.6, "mean_absolute_difference_as_percent_of_the_mean_size": 45.2, "mean_absolute_difference_in_changes_between_members_as_percent_of_their_mean_size": 37.6}, "CCSD(T) against ωB97M-V": {"on_each_member's_sign": {"agree": 4, "disagree": 0, "too_close_to_tell": 3}, "on_each_pair's_order": {"agree": 18, "disagree": 0, "too_close_to_tell": 3}, "mean_difference": 1.14, "mean_absolute_difference_as_percent_of_the_mean_size": 58.0, "mean_absolute_difference_in_changes_between_members_as_percent_of_their_mean_size": 18.7}}}, {"quantity": "log₁₀ K of binding, with no outer waters", "methods_and_checks": ["Single points in def2-TZVPD and SMD water, with any CCSD(T) in a local approximation (DLPNO) and near its basis limit, on B3LYP-D4's structures and vibrations of the lowest forms that a learned potential proposed, at 25 °C. Each species' form was chosen by ωB97M-V, allowing for outer waters, and so needn't be its lowest without them, or in another method. Against 553 binding constants that were measured, or follow from measured constants, ωB97M-V's values with no outer waters were 9.3 powers of ten off on average (185% of their mean size), with a mean error of +9.3. The other methods' average misses were: PBE0-D3(BJ) 10.0, r²SCAN-D4 10.1, LC-ωPBE-D3(BJ) 10.4, CCSD(T) 9.1 (on 188). Between like-charged cases that differ only in the ion or the ligand, the 2741 changes were off by 121% of their measured mean size, and 93% of the 1754 of a power of ten or more had the right sign. Within one oxidation state, the 2708 changes were off by 120% of their measured mean size, and 93% of the 1736 of a power of ten or more had the right sign. The check of ωB97M-V, whose marks were 2 powers of ten, 50% and 85%, was missed."], "members": [{"member": "Cr", "note": "[CrCl₃(H₂O)₃] + Cl⁻ ⇌ [CrCl₄(H₂O)₂]⁻ + H₂O.", "ωB97M-V": 3.3, "PBE0-D3(BJ)": 3.8, "r²SCAN-D4": 3.8, "LC-ωPBE-D3(BJ)": 3.6}, {"member": "Fe", "note": "[FeCl₃(H₂O)₃] + Cl⁻ ⇌ [FeCl₄]⁻ + 3 H₂O.", "ωB97M-V": 11.0, "PBE0-D3(BJ)": 13.8, "r²SCAN-D4": 13.1, "LC-ωPBE-D3(BJ)": 14.2}, {"member": "Co", "note": "[CoCl₃(H₂O)₃] + Cl⁻ ⇌ [CoCl₄(H₂O)₂]⁻ + H₂O. For [CoCl₄(H₂O)₂]⁻: Its closed shell is unstable: letting the spins polarise lowers PBE0's energy by 0.01 eV in a small basis, but the energies are the closed shell's. Its record lists a doubt.", "ωB97M-V": 4.0, "PBE0-D3(BJ)": 4.7, "r²SCAN-D4": 4.9, "LC-ωPBE-D3(BJ)": 4.5, "CCSD(T)": 5.5}, {"member": "Ga", "note": "[GaCl₃(H₂O)] + Cl⁻ ⇌ [GaCl₄]⁻ + H₂O.", "ωB97M-V": 12.4, "PBE0-D3(BJ)": 13.2, "r²SCAN-D4": 12.8, "LC-ωPBE-D3(BJ)": 13.2, "CCSD(T)": 13.4}, {"member": "As", "note": "[AsCl₃] + Cl⁻ ⇌ [AsCl₄]⁻. Its record lists a doubt.", "ωB97M-V": 1.3, "PBE0-D3(BJ)": 3.1, "r²SCAN-D4": 3.9, "LC-ωPBE-D3(BJ)": 0.4, "CCSD(T)": 2.0}, {"member": "Rh", "note": "[RhCl₃(H₂O)₃] + Cl⁻ ⇌ [RhCl₄(H₂O)₂]⁻ + H₂O.", "ωB97M-V": 7.7, "PBE0-D3(BJ)": 8.2, "r²SCAN-D4": 8.4, "LC-ωPBE-D3(BJ)": 7.7, "CCSD(T)": 9.5}, {"member": "In", "note": "[InCl₃(H₂O)₃] + Cl⁻ ⇌ [InCl₄(H₂O)₂]⁻ + H₂O.", "ωB97M-V": 8.0, "PBE0-D3(BJ)": 8.5, "r²SCAN-D4": 8.3, "LC-ωPBE-D3(BJ)": 8.3, "CCSD(T)": 8.8}, {"member": "Sb", "note": "[SbCl₃(H₂O)] + Cl⁻ ⇌ [SbCl₄(H₂O)]⁻.", "ωB97M-V": 3.9, "PBE0-D3(BJ)": 5.3, "r²SCAN-D4": 5.8, "LC-ωPBE-D3(BJ)": 3.5, "CCSD(T)": 4.3}, {"member": "Ir", "note": "[IrCl₃(H₂O)₃] + Cl⁻ ⇌ [IrCl₄(H₂O)₂]⁻ + H₂O.", "ωB97M-V": 8.1, "PBE0-D3(BJ)": 8.8, "r²SCAN-D4": 8.9, "LC-ωPBE-D3(BJ)": 8.2, "CCSD(T)": 9.6}, {"member": "Au", "note": "[AuCl₃(H₂O)] + Cl⁻ ⇌ [AuCl₄]⁻ + H₂O.", "ωB97M-V": 16.4, "PBE0-D3(BJ)": 17.4, "r²SCAN-D4": 17.0, "LC-ωPBE-D3(BJ)": 16.6, "CCSD(T)": 17.6}, {"member": "Bi", "note": "[BiCl₃(H₂O)₃] + Cl⁻ ⇌ [BiCl₄(H₂O)₂]⁻ + H₂O.", "ωB97M-V": 6.7, "PBE0-D3(BJ)": 7.6, "r²SCAN-D4": 8.0, "LC-ωPBE-D3(BJ)": 6.7, "CCSD(T)": 8.0}], "agreement": {"margin": 0.5, "all methods": {"on_each_member's_sign": {"agree": 10, "disagree": 0, "too_close_to_tell": 1}, "on_each_pair's_order": {"agree": 46, "disagree": 3, "too_close_to_tell": 6}}, "PBE0-D3(BJ) against ωB97M-V": {"on_each_member's_sign": {"agree": 11, "disagree": 0}, "on_each_pair's_order": {"agree": 50, "disagree": 1, "too_close_to_tell": 4}, "mean_difference": 1.05, "mean_absolute_difference_as_percent_of_the_mean_size": 14.0, "mean_absolute_difference_in_changes_between_members_as_percent_of_their_mean_size": 14.2}, "r²SCAN-D4 against ωB97M-V": {"on_each_member's_sign": {"agree": 11, "disagree": 0}, "on_each_pair's_order": {"agree": 47, "disagree": 0, "too_close_to_tell": 8}, "mean_difference": 1.1, "mean_absolute_difference_as_percent_of_the_mean_size": 14.6, "mean_absolute_difference_in_changes_between_members_as_percent_of_their_mean_size": 16.9}, "LC-ωPBE-D3(BJ) against ωB97M-V": {"on_each_member's_sign": {"agree": 10, "disagree": 0, "too_close_to_tell": 1}, "on_each_pair's_order": {"agree": 49, "disagree": 1, "too_close_to_tell": 5}, "mean_difference": 0.373, "mean_absolute_difference_as_percent_of_the_mean_size": 8.1, "mean_absolute_difference_in_changes_between_members_as_percent_of_their_mean_size": 19.3}, "CCSD(T) against ωB97M-V": {"on_each_member's_sign": {"agree": 9, "disagree": 0}, "on_each_pair's_order": {"agree": 32, "disagree": 0, "too_close_to_tell": 4}, "mean_difference": 1.13, "mean_absolute_difference_as_percent_of_the_mean_size": 14.9, "mean_absolute_difference_in_changes_between_members_as_percent_of_their_mean_size": 10.2}}}, {"quantity": "the product's shortest bond from the centre to that ligand, in Å", "methods_and_checks": ["B3LYP-D4 in C-PCM water, with no outer waters. Each species' form was chosen by ωB97M-V, allowing for outer waters, and so needn't be its lowest without them, or in another method."], "members": [{"member": "Cr", "note": "In [CrCl₄(H₂O)₂]⁻.", "B3LYP-D4": 2.326}, {"member": "Fe", "note": "In [FeCl₄]⁻.", "B3LYP-D4": 2.231}, {"member": "Co", "note": "In [CoCl₄(H₂O)₂]⁻. For [CoCl₄(H₂O)₂]⁻: Its closed shell is unstable: letting the spins polarise lowers PBE0's energy by 0.01 eV in a small basis, but the energies are the closed shell's.", "B3LYP-D4": 2.249}, {"member": "Ga", "note": "In [GaCl₄]⁻.", "B3LYP-D4": 2.219}, {"member": "As", "note": "In [AsCl₄]⁻.", "B3LYP-D4": 2.253}, {"member": "Rh", "note": "In [RhCl₄(H₂O)₂]⁻.", "B3LYP-D4": 2.333}, {"member": "In", "note": "In [InCl₄(H₂O)₂]⁻.", "B3LYP-D4": 2.485}, {"member": "Sb", "note": "In [SbCl₄(H₂O)]⁻.", "B3LYP-D4": 2.447}, {"member": "Ir", "note": "In [IrCl₄(H₂O)₂]⁻.", "B3LYP-D4": 2.352}, {"member": "Au", "note": "In [AuCl₄]⁻.", "B3LYP-D4": 2.334}, {"member": "Bi", "note": "In [BiCl₄(H₂O)₂]⁻.", "B3LYP-D4": 2.634}]}]}